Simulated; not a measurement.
{"formula": "Zr2Ta4Al3C3", "space_group": "C2/c", "property": "relaxed structure and formation energy", "method": {"name": "r²SCAN", "program": "dft", "known_error": "On alloys and other crystals with few anions or none in our tests, it missed measured formation enthalpies by 0.05 eV per atom and volumes by 1.5% on average. Its competing phases and elements may have used any of our builds. Put on one zero, their energies agreed within 0.13 meV per atom in nine of ten, but about one magnetic run in fifty ended in another state."}, "notes": ["A learned potential took the relaxation's first steps, and DFT finished it. No distortion of lower symmetry was looked for, except any that an order of spins or orbitals brings, so the crystal may be unstable against one.", "The values with spin–orbit coupling rest on a further run, with no atom moved. All the others leave it out.", "The hull is built from a list of measured and predicted phases of these elements, in the same method. Most of those were relaxed by a learned potential and then loosely by DFT, which in a few left the potential's cell as it was.", "In our tests the cohesive energies of 22 transition metals missed by 0.4 eV per atom on average, and a compound carries its elements' errors in proportion.", "The states at the Fermi level are averaged over about 0.1 eV.", "A label such as Ta1 counts that element's sites, in the structure's order.", "The formation energy is relative to ω-Zr (lower in r²SCAN than its usual form), bcc Ta, fcc Al and graphite.", "Our list of phases has no other structure of this formula, so none was compared."], "values": {"formation_energy_eV_per_atom": -0.701, "energy_above_hull_meV_per_atom": 0, "cohesive_energy_eV_per_atom": 7.1, "band_gap_eV": 0.0, "states_at_fermi_level_per_eV_per_atom": 0.35, "unenhanced_sommerfeld_coefficient_mJ_per_K2_per_mol_of_atoms": 0.82, "density_g_per_cm3": 9.38, "volume_Å3_per_atom": 15.09, "magnetic_order": "none", "formation_energy_with_spin_orbit_eV_per_atom": -0.705, "band_gap_with_spin_orbit_eV": 0.0, "states_at_fermi_level_with_spin_orbit_per_eV_per_atom": 0.34, "dimensions_of_bonding": 3, "is_polar": false, "nearest_neighbours_Å": {"Ta–C": 2.14, "Zr–C": 2.35, "Al–Al": 2.76}, "neighbours": {"Zr": "3 C (2 at 2.35 and 1 at 2.38 Å), 8 Ta at 3.11 to 3.21 Å, 6 Al at 3.20 to 3.61 Å and 1 Zr at 3.47 Å", "Ta1 and Ta2": "3 C at 2.14 to 2.19 Å, 3 Al at 2.83 to 2.84 Å, 5 Ta at 2.96 to 3.19 Å and 4 Zr at 3.11 to 3.21 Å", "Al1 and Al2": "4 Al at 2.76 Å, 4 Ta at 2.83 to 2.84 Å and 4 Zr at 3.20 to 3.61 Å", "C1 and C2": "4 Ta at 2.14 to 2.19 Å and 2 Zr at 2.35 to 2.38 Å [CTa₄Zr₂ octahedron, angles 86 to 95°]"}, "lowest_mixture_of_other_formulas": [{"formula": "ZrAl2", "space_group": "P6_3/mmc", "share_of_atoms": 0.35, "formation_energy_eV_per_atom": -0.607, "structure_is_from": "the Materials Project"}, {"formula": "Ta2C", "space_group": "P-3m1", "share_of_atoms": 0.35, "formation_energy_eV_per_atom": -0.698, "structure_is_from": "the Materials Project"}, {"formula": "ZrTaC2", "space_group": "R-3m", "share_of_atoms": 0.2, "formation_energy_eV_per_atom": -0.897, "structure_is_from": "the Materials Project"}, {"formula": "Ta3AlC2", "space_group": "P6_3/mmc", "share_of_atoms": 0.1, "formation_energy_eV_per_atom": -0.653, "structure_is_from": "the Materials Project"}], "energy_above_that_mixture_meV_per_atom": 0}, "structure": {"cell": {"a": 9.477, "b": 5.463, "c": 14.357, "beta": 103.01}, "sites": [["Zr", "8f", 0.0443, 0.0811, 0.8934], ["Ta", "8f", 0.1112, 0.409, 0.0825], ["Ta", "8f", 0.2255, 0.4201, 0.4175], ["Al", "4e", 0, 0.4521, 0.25], ["Al", "8f", 0.2315, 0.1458, 0.2513], ["C", "4c", 0.25, 0.25, 0], ["C", "8f", 0.0838, 0.2512, 0.5001]], "relaxed_in": "r²SCAN", "before_relaxation": {"source": "a calculated one from the Open Quantum Materials Database", "space_group": "C2/c", "cell": {"a": 9.52, "b": 5.486, "c": 14.404, "beta": 103.05}, "sites": [["Zr", "8f", 0.045, 0.0815, 0.8945], ["Ta", "8f", 0.1114, 0.4095, 0.0828], ["Ta", "8f", 0.2252, 0.4198, 0.4171], ["Al", "4e", 0, 0.4607, 0.25], ["Al", "8f", 0.2275, 0.1421, 0.2514], ["C", "4c", 0.25, 0.25, 0], ["C", "8f", 0.0837, 0.251, 0.5]]}}, "notes_on_the_results": {"notes": ["Through its 3 C, Zr shares edges with 1 Zr and 2 Ta, and corners with 1 Zr (Zr–C–Zr 180°) and 8 Ta. Through its 3 C, each Ta shares edges with 1 Zr and 2 Ta, and corners with 4 Zr and 5 Ta (Ta–C–Ta 92 to 180°). That count leaves out Al.", "The relaxed crystal is itself among the listed phases, one from OQMD.", "No lower state came from starting with parallel spins."]}, "run_times": {"relaxation_and_ground_state": ["The learned potential PET-MAD, first guess at the structure, which DFT may not use (24 atoms): 16 s on 4 vCPUs (AMD EPYC).", "r²SCAN single point, 5 runs (24 atoms): from 6 s (98 k-points, light settings) to 15 s (98 k-points, spin-polarised, light settings) on 16 vCPUs (AMD EPYC), summing to 59 s.", "r²SCAN relaxation (24 atoms, 120 k-points, 6 steps): 21 s on 16 vCPUs (AMD EPYC).", "r²SCAN single point with band energies (24 atoms, 147 k-points, bands at 164 k-points): 26 s on 16 vCPUs (AMD EPYC).", "r²SCAN single point with density of states (24 atoms, 54 k-points, 432-point k-mesh for the density of states): 19 s on 16 vCPUs (AMD EPYC).", "r²SCAN+SOC single point with density of states (24 atoms, 54 k-points, 432-point k-mesh for the density of states): 58 s on 16 vCPUs (AMD EPYC).", "Together these used 50 vCPU-minutes."]}}